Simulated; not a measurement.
{"material": "amorphous As₃₀Ge₁₁Te₄₃S₁₆", "nominal_atomic_percent": {"As": 30.0, "Ge": 11.0, "S": 16.0, "Te": 43.0}, "how_its_cells_were_made": "A learned potential (a NEP) cooled 6 melts of about 100 atoms (starting temperature 1200 K) at 0.7 K/ps, under 0.3 GPa, and another, PET-MAD, annealed them. VASP, in r²SCAN+rVV10 without spin, then relaxed each glass's atoms and volume at 0 K. The melts were cooled under a load, which was chosen to bring six trial glasses near their measured densities. So fast a quench leaves more disorder than a real glass has, and the composition may really crystallise or unmix.", "cell": "Number 3 of 6. One cell's values scatter about the glass's.", "atoms_in_the_cell": {"As": 30, "Ge": 11, "S": 16, "Te": 43}, "structure": {"method": "A learned potential's quench, last relaxed in r²SCAN+rVV10 by our DFT code.", "cubic_cell_side_angstrom": 14.583, "positions_angstrom": {"As": [[1.25, 10.55, 3.31], [10.3, 1.78, 10.66], [13.98, 5.33, 13.59], [11.27, 1.18, 12.9], [1.76, 6.76, 3.95], [3.0, 9.94, 9.5], [2.2, 7.33, 1.53], [14.39, 2.04, 1.32], [3.07, 9.6, 1.96], [1.06, 1.5, 4.98], [7.19, 5.27, 5.14], [1.51, 3.56, 8.87], [11.74, 4.41, 6.72], [8.7, 13.86, 4.99], [7.52, 9.09, 4.06], [8.66, 6.37, 2.02], [6.67, 7.84, 2.08], [6.31, 6.25, 7.22], [11.96, 6.78, 13.03], [1.91, 14.54, 12.87], [13.62, 13.07, 14.31], [10.74, 11.15, 6.4], [7.54, 10.44, 8.39], [9.2, 6.5, 4.48], [10.89, 0.39, 8.68], [2.95, 1.46, 3.33], [2.67, 12.48, 4.02], [13.65, 2.25, 3.67], [8.39, 9.43, 12.59], [7.03, 14.33, 8.15]], "Ge": [[5.95, 3.14, 14.44], [14.55, 9.27, 12.09], [7.6, 12.6, 3.08], [8.94, 1.26, 13.75], [3.66, 1.51, 9.68], [6.07, 10.27, 12.25], [5.38, 6.66, 12.29], [1.91, 6.81, 10.3], [7.31, 1.21, 2.41], [9.64, 9.66, 2.87], [5.63, 0.61, 12.13]], "S": [[7.93, 1.37, 4.54], [6.24, 3.13, 2.09], [10.13, 7.99, 1.4], [7.86, 3.23, 13.29], [9.14, 9.6, 6.78], [4.79, 1.27, 14.1], [6.1, 13.97, 2.14], [6.26, 10.95, 3.77], [1.57, 8.33, 8.7], [6.01, 11.4, 10.39], [9.28, 1.1, 1.36], [4.49, 8.67, 12.48], [5.76, 2.16, 10.58], [0.3, 5.33, 9.75], [1.48, 7.58, 12.4], [7.13, 12.95, 6.34]], "Te": [[13.9, 6.02, 6.52], [14.26, 7.32, 0.81], [2.39, 13.93, 1.85], [3.77, 13.63, 11.16], [10.42, 5.1, 11.78], [7.77, 13.83, 12.55], [10.72, 4.37, 4.27], [2.26, 4.54, 6.53], [5.28, 6.26, 3.61], [5.27, 11.82, 14.22], [4.22, 5.61, 10.13], [1.18, 14.03, 8.18], [2.63, 10.94, 14.35], [11.36, 13.13, 13.0], [4.38, 5.19, 14.22], [14.07, 1.98, 8.03], [12.65, 8.04, 10.83], [9.87, 12.63, 9.4], [4.69, 0.62, 7.22], [9.19, 9.3, 10.1], [0.53, 13.55, 5.35], [8.27, 5.61, 8.81], [13.77, 6.27, 3.72], [3.12, 11.66, 7.56], [11.94, 0.29, 3.51], [4.87, 3.48, 7.03], [5.64, 8.84, 7.44], [9.3, 11.74, 1.35], [2.02, 3.36, 1.82], [13.15, 12.71, 2.34], [13.63, 10.36, 14.41], [1.01, 11.27, 10.82], [1.66, 2.46, 12.2], [12.51, 11.95, 10.0], [7.85, 6.96, 13.11], [11.75, 9.66, 4.41], [12.23, 3.52, 10.34], [10.58, 6.57, 7.67], [8.81, 1.61, 7.62], [12.94, 10.4, 7.66], [2.0, 9.02, 5.29], [0.09, 0.5, 11.0], [12.54, 3.81, 0.56]]}}, "density": {"method": "The volume that VASP's r²SCAN+rVV10 gave after the learned potential's quench.", "known_error": "It was about 4% under the measured density in 32 chalcogenide glasses and films.", "g_per_cm3": 4.84}, "thermal_conductivity": {"method": "Calculated by the harmonic theory of Allen and Feldman, in r²SCAN+rVV10 without spin, by our plane-wave PAW DFT code. That relaxed the cell's atoms again at its volume, to 0.003 eV/Å, and found its force constants by perturbation theory, at 300 eV and Γ. They were interpolated to 4×4×4 wavevectors, with the long-ranged forces of the Born charges. A mode's diffusivity sums its couplings to the others by the heat flux, and we gave that sum's delta function a Gaussian's standard deviation of 0.37 meV, which is four spacings of the lower half of the modes. The modes have Bose–Einstein statistics, and the structure is frozen at every temperature. Anharmonicity, the long free paths of sound waves, any electrons' heat and a film's interfaces are left out.", "known_error": "It usually reads low, and it failed its check on changes. For about 35 chalcogenide glasses and films at room temperature, it gave a median of about 0.75 of the measured value, and 0.6 to 1.15 for eight in ten. Most bulk selenides read about 0.7, as did Ge₂Sb₂Te₅, the best-measured film, while one laboratory's films and two Te-rich glasses mostly read high. It followed the changes among bulk Ge–Ga–Se glasses, but among like tellurides it did worse than assuming none. Other temperatures are unchecked, and many such glasses soften or crystallise below 600 K.", "at_300_k_w_per_m_k": 0.127, "along_x_y_and_z_at_300_k_w_per_m_k": [0.109, 0.135, 0.137], "by_temperature_w_per_m_k": {"100 K": 0.117, "150 K": 0.123, "200 K": 0.125, "250 K": 0.126, "300 K": 0.127, "400 K": 0.127, "500 K": 0.128, "600 K": 0.128}}, "dielectric_response": {"method": "Perturbation theory in r²SCAN+rVV10 by our DFT code, on one shifted k-point, with the ions' part from the harmonic modes at Γ. One soft mode can dominate that part in a cell.", "known_error": "These weren't checked against measurements, and defect levels in a quenched cell's gap can inflate them. In 99 chalcogenide cells the electronic constant was a median 6% above that of a method in VASP, and the static one 9%. In this cell, the program warned that the k-points may be too few for this response.", "electronic_dielectric_constant": 12.6, "static_dielectric_constant": 19.4, "mean_born_charges_e": {"As": 0.78, "Ge": 2.57, "S": -1.89, "Te": -0.5}}, "run_times": ["r²SCAN+rVV10 relaxation, perturbation theory with a field and Allen–Feldman sums in our DFT code (100 atoms): 1,084 s on 16 vCPUs (AMD EPYC)."]}